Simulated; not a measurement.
{"fragment": "Cl", "formula": "Cl", "covered_by": "Cl*, 7 in the cell, or 7.7 a nm²", "face": "CoAl(110)", "about": "Part of a network of reactions for the thermal atomic layer deposition of CoAl on itself. The slab was cut from the crystal at rev-vdW-DF2's lattice (a = 2.839 Å), and is 6.2 Å thick, with its lowest 50% of atoms held and Al and Co outermost. It's the face that NiAl and RhAl have lowest in rev-vdW-DF2, and its surface energy is 5% above that of CoAl's own lowest, (210), at the middle of the film's range of chemical potentials. In rev-vdW-DF2's tests of this slab with Cl, CO and an adatom, a finer k-mesh than the energies' moved an energy of adsorption by up to 0.02 eV (0.8%), a wider cell (where the site was the same) by 0.006 eV (0.3%), and more held layers by 0.04 eV (1.9%), where the percentages are of those energies' mean size. The clean slab has no moment in rev-vdW-DF2, but r²SCAN+rVV10 has a magnetic state that is 41 meV an atom lower, which isn't used.", "method": "Plane-wave PAW DFT in our DFT code. rev-vdW-DF2 made the structures and vibrations, from starts that learned potentials proposed, and r²SCAN+rVV10, optB88-vdW and RPBE are single points on those structures. optB88-vdW is close kin to rev-vdW-DF2, so their agreement shows little. RPBE has no dispersion, so it binds large fragments too weakly, to the slab and to each other. A star marks what is adsorbed. Energies are electronic, with no zero-point energy unless they say so. PET-MAD ran with D3 dispersion. The slab is Al32Co32, with its lowest 32 atoms held, in a cell of 0.91 nm² by 22.5 Å, with a dipole correction. Its k-mesh is 2×2 shifted for structures and 3×3 shifted for energies, which are extrapolated from a Gaussian smearing of 0.2 eV. Each energy had a search for lower electronic states. rev-vdW-DF2's also tested for a magnet, and the other methods have spin only where it found one. In a bond or a structure the slab's atoms are marked (s) and the layer's (l), and z is from the slab's highest atom under the layer alone. Atoms count as bonded within 1.22 times the sum of their covalent radii plus 0.1 Å, and hollows of different stacking aren't told apart. Wavenumbers are with the slab held still, so by the reduced mass the stretch of a bond to one of its atoms is too low, by up to about half where that atom is much the lighter. The layer is held still too, so the stretch of a heavy atom's bond to one of its light atoms can be several times too low. The layer's copies are spectators, and whatever the equation names is added to them. Every structure has that same count, which stay whole on the slab but are arranged anew, and its energy is taken against the layer alone, as its own search arranged it, which needn't be the lowest way. What is added can squeeze the spectators into the rest of a small cell, which can cost more than on a wide face at this coverage. Only a metal atom that is added, bare or in a complex, may bond to spectators, and not if one of its ligands is their like. Any other bond to one counts as another species, and so as another step. Whether such a layer would form, or last at a process's temperature, isn't tested here.", "the_layer_alone_in_rev-vdW-DF2": {"copies_by_their_bonds": {"Cl to 2 Al and 1 Co": 6, "Cl to 1 Al and 2 Co": 1}}, "known_errors": ["Against 9 binding energies of H, O and small molecules on Ru, Rh and Ir, derived from measurements, the mean absolute error was 0.33 eV (29% of the mean size) in rev-vdW-DF2, 0.49 (43%) in r²SCAN+rVV10, 0.33 (29%) in optB88-vdW and 0.29 (25%) in RPBE. In rev-vdW-DF2, all of them were too strong. RPBE's error is mostly that of NH₃ and two alkanes, which it binds too weakly or not at all. In rev-vdW-DF2, 7 differences between them of over 0.2 eV (0.61 on average) were 25% off, and 100% had the right sign. So rev-vdW-DF2 missed our pass mark (0.2 eV and 25%, with differences under 50% off and 85% right in sign). Trends between faces are barely tested. No measured case had a halogen, a precursor or a large ligand, or was on Mo or a compound.", "That check is of clean faces. Among spectators only two values were checked, water's binding among O on Ru and CO's barrier to burning among O on Rh (with 0.44 of a layer, against the measured 0.5), and the mean absolute error was 0.18 eV (20% of the mean size) in rev-vdW-DF2, 0.33 (37%) in r²SCAN+rVV10, 0.18 (21%) in optB88-vdW and 0.27 (30%) in RPBE. These are too few for a pass.", "A lower arrangement may exist. A fragment that is no step's reactant has seldom had such a start.", "Of 161 random states and tops on covered faces, a search twice as long from another seed found one lower by over 0.1 eV for 29 (18%), by 1.12 eV at most, and only a higher one for 25. It found one for 1 of the 2 that had none.", "In 14 random cases with no spin in the narrower cells, VASP's r²SCAN+rVV10 gave the saddles' heights over their two ends within 0.008 eV of this program's on average (1.0% of their mean size), and 0.04 eV at worst."], "search": "The learned potential PET-MAD relaxed 72 starts, and then 32 changes to the lowest. Another learned potential relaxed the lowest again. DFT relaxed 1 of the proposed structures.", "reaction": "Cl(g) → Cl*", "its_energy_eV": {"covered": {"rev-vdW-DF2": -3.18, "r²SCAN+rVV10": -3.18, "optB88-vdW": -3.19, "RPBE": -2.46, "range": "0.73 eV, 24% of their mean size (0.01 eV without RPBE)", "signs": "agree"}, "clean": {"rev-vdW-DF2": -3.82, "r²SCAN+rVV10": -3.99, "optB88-vdW": -3.75, "RPBE": -3.24}}, "rise_from_the_clean_face_eV": {"rev-vdW-DF2": 0.64, "r²SCAN+rVV10": 0.81, "optB88-vdW": 0.56, "RPBE": 0.78, "range": "0.25 eV, 36% of their mean size (0.25 eV without RPBE)", "signs": "agree"}, "in_rev-vdW-DF2": {"bonded": "Cl to 2 Al and 1 Co", "bonded_on_the_clean_face": "Cl to 1 Al and 2 Co", "bonds_to_the_slab_Å": {"Cl1–Co(s)": [2.32], "Cl1–Al(s)": [2.51, 2.51]}, "bader_charge_e": -0.7, "work_function_eV": {"the_layer_alone": 5.37, "with_it": 5.43}, "wavenumbers_cm-1": "124 127 230", "to_the_nearest_spectators_Å": ["Cl1–Cl(l) 3.42", "Cl1–Cl(l) 3.42", "Cl1–Cl(l) 3.54"], "structure_Å": "Cl1 0.00 0.00 1.77; Al(s) 0.04 -1.76 -0.01; Al(s) 1.68 0.55 -0.01; Co(s) -0.81 0.58 -0.32; Cl(l) -3.19 -1.22 1.77; Cl(l) 0.08 3.42 1.77; Cl(l) 0.08 -3.54 1.77"}, "run_times": ["a search for a fragment's layers with the learned potential PET-MAD (80 atoms): 1,915 s on 16 vCPUs (AMD EPYC).", "anneals by molecular dynamics, and relaxations with a learned potential, and not DFT, 2 runs (71 to 72 atoms): 99 to 117 s each on one shared H100.", "relaxations with a learned potential, and not DFT, 3 runs (71 to 72 atoms): 1 to 2 s each on one shared H100.", "rev-vdW-DF2 relaxation of a slab in our DFT code, 8 runs (71 to 72 atoms): 44 to 120 s each on 16 vCPUs (AMD EPYC, Intel Xeon).", "rev-vdW-DF2 single point on a slab in our DFT code, with a search for lower electronic states, 4 runs (71 to 72 atoms): 15 to 1,556 s each on 16 vCPUs (AMD EPYC, Intel Xeon).", "a search for a fragment's poses with the learned potential PET-MAD (65 atoms): 54 s on 16 vCPUs (AMD EPYC).", "a search for a fragment's poses among spectators with the learned potential PET-MAD (72 atoms): 154 s on 16 vCPUs (Intel Xeon).", "r²SCAN+rVV10 single point on a slab in our DFT code, with a search for lower electronic states, 2 runs (71 to 72 atoms): 97 to 254 s each on 16 vCPUs (AMD EPYC, Intel Xeon).", "optB88-vdW single point on a slab in our DFT code, with a search for lower electronic states, 2 runs (71 to 72 atoms): 42 to 48 s each on 16 vCPUs (AMD EPYC).", "RPBE single point on a slab in our DFT code, with a search for lower electronic states, 2 runs (71 to 72 atoms): 24 to 35 s each on 16 vCPUs (AMD EPYC).", "rev-vdW-DF2 force constants of an adsorbate by finite differences in our DFT code (72 atoms): 56 s on 16 vCPUs (AMD EPYC)."]}